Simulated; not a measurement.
{"formula": "Ca2InSbAs", "space_group": "P2_1/m", "property": "plasma frequency and Fermi velocity", "method": {"name": "r²SCAN+rVV10", "program": "The DFT code and BoltzTraP2 26.3.1", "known_error": "In our tests on 28 metals, its plasma frequencies missed the measured ones by 13% in the median and were mostly too high, most of all in the magnets Fe and FeSn, at 1.7 and 2.6 times the measured."}, "notes": ["BoltzTraP2 interpolated the bands from 588 irreducible k-points. The sums over the Fermi surface are at 300 K, without spin–orbit coupling. The plasma frequency is Drude's, unscreened. All electrons are taken to have one mean free path λ, which isn't calculated. Correlations that make electrons heavier are left out."], "structure": {"cell": {"a": 8.37, "b": 4.331, "c": 8.339, "beta": 115.86}, "sites": [["Ca", "2e", 0.0493, 0.25, 0.3328], ["Ca", "2e", 0.5678, 0.25, 0.7033], ["In", "2e", 0.6255, 0.25, 0.0938], ["Sb", "2e", 0.147, 0.25, 0.9904], ["As", "2e", 0.7201, 0.25, 0.4419]], "relaxed_in": "r²SCAN+rVV10", "starting_structure": "a calculated one from the Alexandria database"}, "values": {"plasma_frequency_eV": 4.1, "rms_fermi_velocity_1e5_m_per_s": 10.6, "resistivity_times_mean_free_path_1e-16_ohm_m2": 32.4, "lowest_plasma_frequency_eV": 0.66, "highest_plasma_frequency_eV": 5.19, "resistivity_times_mean_free_path_along_best_axis_1e-16_ohm_m2": 20.3, "resistivity_times_mean_free_path_along_worst_axis_1e-16_ohm_m2": 866}, "ground_state": {"method": "r²SCAN+rVV10", "program": "dft", "energy_above_hull_meV_per_atom": 74, "magnetic_order": "none"}, "notes_on_the_results": {"notes": ["The plasma frequency is 5.19 eV along a, 4.80 along b and 0.66 normal to the ab plane, with a root mean square of 4.10. On their own k-mesh, these sums have 0.16 states per eV and atom at the Fermi level.", "The resistivity times λ is 20.3 × 10⁻¹⁶ Ω m² along a, 23.7 along b and 866 normal to the ab plane, with a harmonic mean of 32.4."]}, "run_times": {"this_property": ["r²SCAN+rVV10 single point with band energies, 5 runs (10 atoms, 168 k-points): from 13 s (bands at 90 k-points) to 22 s (bands at 320 k-points) on 16 vCPUs, summing to 97 s.", "BoltzTraP2, band interpolation and Boltzmann transport, 3 runs (10 atoms, 3 bands): from 4 s (90 irreducible k-points) to 5 s (588 irreducible k-points) on 4 vCPUs (AMD EPYC), summing to 14 s.", "Together these used 27 vCPU-minutes."]}}